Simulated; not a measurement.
{"formula": "CaMn3(P2O7)2", "space_group": "P2_1/c", "property": "Bader charges", "method": {"name": "r²SCAN+U (U = 1.7 eV on Mn), with Bader's analysis of the density", "program": "our DFT code", "known_error": "In our tests on over 100 crystals, our DFT code's and VASP's mean charges of an element differed by 0.01 e in the median, and by about 0.3 e at most, in perchlorates, where our DFT code's match a calculation with all the electrons."}, "notes": ["Sites are numbered by element in the order of the structure's list, and are given only where an element's atoms differ by 0.05 e or more.", "A Bader charge is not an oxidation state: in a salt it's usually smaller, and in an alloy it also counts how the atoms share the space.", "Our own script averages the atoms' charges, and gives any maximum of the density on a bond between two like atoms of a non-metal or metalloid to those atoms.", "The remaining notes are on the crystal's structure and ground state.", "In our tests on oxides of divalent Mn or Ni, the gap in r²SCAN with a U was mostly too narrow, by up to 1.8 eV.", "r²SCAN+U can choose the wrong magnetic order, or give one to a crystal that really has none."], "caution": "The crystal's structure or ground state is in some doubt; see the notes after the results.", "values": {"mean_charges_e": {"Ca": 1.71, "Mn": 1.61, "P": 3.88, "O": -1.58}, "charges_of_unlike_sites_e": {"O1": -1.56, "O2": -1.57, "O3": -1.63, "O4": -1.58, "O5": -1.56, "O6": -1.56, "O7": -1.56}, "mean_basin_volumes_Å3": {"Ca": 12.9, "Mn": 10.1, "P": 2.8, "O": 14.8}}, "structure": {"cell": {"a": 7.589, "b": 7.719, "c": 9.598, "beta": 111.56}, "sites": [["Ca", "2a", 0, 0, 0], ["Mn", "2b", 0.5, 0, 0], ["Mn", "4e", 0.3071, 0.1198, 0.4682], ["P", "4e", 0.1002, 0.0705, 0.706], ["P", "4e", 0.3707, 0.7054, 0.1898], ["O", "4e", 0.097, 0.5297, 0.799], ["O", "4e", 0.119, 0.1992, 0.5934], ["O", "4e", 0.1735, 0.6142, 0.1724], ["O", "4e", 0.2257, 0.1188, 0.8685], ["O", "4e", 0.3149, 0.6246, 0.6062], ["O", "4e", 0.4655, 0.5845, 0.113], ["O", "4e", 0.4802, 0.7173, 0.3573]], "relaxed_in": "r²SCAN+U (U = 1.7 eV on Mn)", "starting_structure": "a calculated one from the Materials Project"}, "ground_state": {"method": "r²SCAN+U", "program": "our DFT code", "energy_above_hull_meV_per_atom": 10, "magnetic_order": "ferrimagnetic", "kind_of_order_is_decided_in_this_method": false}, "notes_on_the_results": {"notes": ["The remaining notes are on the crystal's structure and ground state.", "The magnetic order is undecided, since the lowest states are too close to rank with confidence.", "The gap depends on the order: in r²SCAN+U and on the same k-points, another state, with opposed spins and no net moment, has a gap that is 0.08 eV wider."]}, "run_times": {"this_property": ["Our DFT code, r²SCAN+U single point with Bader charges (44 atoms, 72 k-points, spin-polarised): 1.7 min on 16 vCPUs (AMD EPYC)."]}}